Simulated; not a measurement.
{"formula": "PtZnGa", "space_group": "Cm", "property": "optical response and colour of a metal", "method": {"name": "r²SCAN", "program": "dft", "known_error": "In our tests on 21 metals, its reflectance near 633 nm missed the measured one by 4 percentage points in the median, but by 19 to 28 in copper, TiN and AuAl₂, and in an earlier test by 38 in VN."}, "notes": ["The spectrum is that of independent particles, without local fields or spin–orbit coupling. The free electrons' damping isn't calculated, but taken as 0.1 eV. The transitions between bands are smeared by 0.1 eV, and their lifetimes, which would smooth peaks and dips, are left out.", "A reflectance is a flat surface's at normal incidence, and the colour is that of its mirror reflection in daylight. They and ε are means over polarisations. The film is free-standing and has that mean ε, and the sunlight is AM1.5G. The sphere is far smaller than the wavelength, and a value for a range is a mean over photon energy.", "The lowest plasmon is taken as the first energy at which ε₁ rises through zero with an ε₂ under 2, or under 5 if that zero is sharp. The strongest peak of energy loss can lie far higher. Over 8 eV ε₁ often grazes zero, so the plasmon can be many eV wide, and another zero could have counted. Its energy hasn't been tested against measurement."], "values": {"unscreened_plasma_energy_of_free_electrons_eV": 7.36, "least_unscreened_plasma_energy_over_polarisations_eV": 6.36, "polarisation_of_plasmon_and_onset": "in the direction in which the crystal conducts best", "lowest_plasmon_eV": 15.21, "interband_onset_eV": null, "reflectance_percent": {"450 nm": 59, "550 nm": 71, "633 nm": 78, "650 nm": 79}, "permittivity_at_633_nm": {"ε1": -15, "ε2": 10}, "interband_ε2": {"0.5 eV": 58, "0.75 eV": 33, "1 eV": 28, "1.25 eV": 26, "1.5 eV": 19, "2 eV": 9.0, "3 eV": 6.3, "5 eV": 5.3}, "plasmonic_quality_−ε1/ε2_at_633_nm": 1.6, "colour_CIELAB": {"L*": 88, "a*": 0, "b*": 11, "C*": 11}, "sunlight_absorbed_by_an_opaque_piece_percent": 25, "daylight_through_a_10_nm_film_percent": 37, "width_of_hyperbolic_range_eV": 0.0, "absorption_of_a_small_sphere_in_water_um2_per_um3": {"400 to 700 nm": 27, "700 to 1350 nm": 2.7}, "mean_interband_ε2_from_800_to_2500_nm": 31}, "structure": {"cell": {"a": 7.422, "b": 4.269, "c": 7.293, "beta": 119.22}, "sites": [["Pt", "2a", 0, 0, 0], ["Pt", "2a", 0.4217, 0, 0.4667], ["Zn", "2a", 0.0447, 0, 0.377], ["Zn", "2a", 0.6027, 0, 0.8669], ["Ga", "2a", 0.3759, 0, 0.0923], ["Ga", "2a", 0.8186, 0, 0.6024]], "relaxed_in": "r²SCAN", "starting_structure": "a calculated one from the Alexandria database"}, "ground_state": {"method": "r²SCAN", "program": "dft", "energy_above_hull_meV_per_atom": 43, "magnetic_order": "none"}, "notes_on_the_results": {"notes": ["The free electrons' plasma energy is 7.36 eV (8.0 along b, 7.6 at 21° from a and 6.4 at 50° from c). The plasmon is given for light polarised in the direction in which the crystal conducts best. That polarisation's ε₁ first rises through zero at 3.12 eV, but with an ε₂ of 4.8 that is too damped to count as a plasmon. With such a loss a zero counts only if its width is under a fifth of its energy, and this one's width is 0.81 eV. The lowest zero that is sharp, or has little loss, is the plasmon at 15.21 eV.", "Up to 8 eV, the mean ε₂ of the transitions between bands has a local peak of 10 at 3.8 eV. For light polarised in the direction in which the crystal conducts best, the ε₂ of the transitions between bands is already over 1 at 0.3 eV, the lowest energy that is looked at, so no onset is given. A clear window, in which it stays under 1 just above the plasmon, is looked for only where the plasmon lies under 5 eV.", "At 633 nm, by axis, ε is −20 + 7.7i along b, −16 + 7.8i at 27° from a and −9.5 + 14i at 56° from c. Depending on the polarisation, the reflectance runs from 65 to 86%, a contrast of 22 points by the unrounded values.", "Between 0.5 and 5 eV, a small sphere of it in water absorbs with its most prominent peak at 2.89 eV, where its cross-section for each volume is 54 μm² per μm³ and ε is −3.2 + 3.9i for the polarisation that absorbs most. By 5 eV that cross-section has risen further, to 98. The sphere's plasmon needs ε₁ near −3.5 and a small ε₂.", "From 6.70 eV to 8 eV, the highest that is looked at, ε₁ is negative for one polarisation and positive for another, and that is the widest of several such stretches. But to count as hyperbolic it has to be larger in size than ε₂ in both, and no such range is 0.05 eV wide. Within that stretch it comes nearest at 7.15 eV, where ε is −0.59 + 3.1i perpendicular to the ab plane and 0.68 + 3.6i along b.", "The remaining notes are on the crystal's structure and ground state.", "Another structure of this formula, one from Alexandria in space group P4_2/mmc, lies 8 meV per atom below the crystal."]}, "run_times": {"this_property": ["r²SCAN single point with independent-particle optics (6 atoms, 576 k-points, 288-point k-mesh for the optics, 86 bands, k·p interpolation between the k-points): 2.3 min on 4 vCPUs (Intel Xeon)."]}}